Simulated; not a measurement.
{"formula": "Sc6MoO12", "space_group": "R-3", "property": "doping limits", "method": {"name": "r²SCAN supercells of the charged native defects, at one k-point, corrected for their size, and set against HSE06's band edges", "program": "VASP 6.6.1, with our DFT code for the band edges and the permittivity, and pydefect 0.10.1 for the correction", "known_error": "Where two crystals' limits differed by 0.75 eV or more, the one with the lower value had reached the higher measured carrier density in 26 of 26 p-type pairs, mostly against three oxides, and 36 of 47 n-type ones, and in wide gaps the limits can be too hopeful by 0.7 eV or more."}, "notes": ["The limits are from vacancies of Sc, Mo and O; the vacancy of a whole MoO₆ ion; interstitial Sc, Mo and O; the antisites O on Sc, O on Mo, Sc on O, Mo on O, Mo on Sc and Sc on Mo. Net charges are in brackets, with any spin. With its electrons paired, each is taken at its usual charges, or, if it has none, at growing charges of both signs, up to one that is too great for it, and beyond 4 only as far as its ions' full charges lead. Unpaired electrons are tried where one of those states has a level for them. A listed state needn't be the defect's stable one anywhere in the gap, and at a high charge may include carriers that the host traps beside it. No molecular ion was calculated as an interstitial. The supercell has 114 atoms, and its images lie 11.0 Å apart. There, at one mean-value k-point, away from Γ, VASP relaxed 96 defect structures with PBEsol, and then, with r²SCAN, each defect's best at each charge that it held. A relaxation stops, often at its first step in the second functional, once it is predicted to gain under 4 meV more in the first or 8 meV in the second, and that gain is counted. One that runs out of steps may have up to 50 meV left. The size correction (after Kumagai and Oba) uses a static permittivity of 26 to 48 by axis.", "A limit is the Fermi level at which the first of these native defects costs nothing, and says nothing of whether a dopant dissolves or is shallow.", "The remaining notes are on the crystal's structure and ground state.", "The gap in r²SCAN is typically 20 to 30% too narrow, by our tests."], "caution": "Some of these results are doubtful; see the notes after them.", "values": {"host_band_gap_eV": 3.8, "p_type_limit_above_valence_band_eV": 2.14, "n_type_limit_below_conduction_band_eV": 0.32, "growth_for_these_limits": "the best for each doping", "are_only_lower_bounds": true}, "structure": {"cell": {"a": 9.228, "c": 8.729}, "sites": [["Sc", "18f", 0.0336, 0.2504, 0.6391], ["Mo", "3a", 0, 0, 0], ["O", "18f", 0.0251, 0.185, 0.8798], ["O", "18f", 0.0245, 0.217, 0.3946]], "relaxed_in": "r²SCAN", "starting_structure": "a calculated one from the Alexandria database"}, "ground_state": {"method": "r²SCAN", "program": "our DFT code", "energy_above_hull_meV_per_atom": 9, "magnetic_order": "none"}, "notes_on_the_results": {"notes": ["Aligned by the mean electrostatic potential, HSE06's valence-band top lies 0.66 eV below r²SCAN's, and its conduction-band bottom 0.33 eV above r²SCAN's, whose gap is 2.81 eV with the supercell's settings. HSE06 can make a gap this wide too narrow, and both limits too hopeful. In our tests the limits were up to 0.7 eV too hopeful in main-group oxides and nitrides, and the gaps fell shortest in salts, while those of titanates and a tantalate were about right. The chemical potentials are bounded by the crystal's competing phases, calculated in our DFT code with r²SCAN at 0 K, and by O₂ at 1000 K and 1 bar, with free energies from CODATA and the NIST-JANAF tables. Any lower form of its own formula is ignored. These energies put the crystal 9 meV per atom above its competing phases of other formulas, which is within the functional's error, so it is taken as level with them, which narrows the chemical potentials' range or fixes them.", "p-type limit: 2.14 eV, counted from the valence-band top into the gap. With the Fermi level there, Mo on Sc (3+) costs nothing. This is with chemical potentials, counted from the elements at 0 K, of −7.99 eV for Sc, −5.38 eV for Mo and −1.10 eV for O, in equilibrium with O₂ gas at 1000 K and 1 bar, solid Sc₂O₃ from the Materials Project and solid Sc₂Mo₃O₁₂ from the Materials Project.", "In that growth, with the Fermi level at the valence-band top, the formation energies, in the order in which the donors would pin it, are −6.41 eV for Mo on Sc (3+), −3.54 eV for Mo on Sc (2+, spin 1/2), −3.16 eV for the O vacancy (2+), −8.53 eV for interstitial Mo (6+), −6.54 eV for interstitial Mo (5+, spin 1/2), −7.37 eV for the MoO₆ vacancy (6+), −3.41 eV for interstitial Sc (3+), −9.00 eV for Mo on O (8+), −7.39 eV for Mo on O (7+, spin 1/2), −6.07 eV for Mo on O (6+), −4.73 eV for Sc on O (5+), −3.67 eV for Mo on O (5+, spin 1/2), −1.42 eV for Sc on O (4+, spin 1/2), −0.30 eV for Mo on O (4+), 1.53 eV for Sc on O (3+), 2.68 eV for O on Mo (5+, spin 1/2), 2.76 eV for Mo on O (3+, spin 1/2), 4.08 eV for O on Mo (4+), 5.84 eV for O on Sc (3+), 6.26 eV for O on Mo (3+, spin 1/2), 4.62 eV for O on Sc (2+, spin 1/2), 5.94 eV for Mo on O (2+), 7.62 eV for O on Mo (2+), 5.45 eV for O on Sc (+, spin 1) and 8.92 eV for O on Mo (+, spin 1/2). Where a defect costs more at a greater charge, by these energies it never takes that charge with the Fermi level in the gap. For a lower form of Mo on O (4+) and a lower form of Mo on O (8+) there is only a rough estimate from PBEsol, by which each would pin the Fermi level later. Mo on Sc (3+) has 6 O at 1.86 to 2.06 Å, where Sc had 6 O at 2.03 to 2.21 Å.", "n-type limit: 0.32 eV, counted from the conduction-band bottom into the gap. With the Fermi level there, Sc on Mo (3−) costs nothing. This is with chemical potentials, counted from the elements at 0 K, of −6.11 eV for Sc, −1.62 eV for Mo and −2.36 eV for O, in equilibrium with solid Sc₂O₃ from the Materials Project, solid Sc₂Mo₃O₁₂ from the Materials Project and solid MoO₂ from the Materials Project.", "In that growth, with the Fermi level at the conduction-band bottom, the formation energies, in the order in which the acceptors would pin it, are −0.97 eV for Sc on Mo (3−), −0.22 eV for interstitial O (3−, spin 1/2), 0.25 eV for the Sc vacancy (3−), 0.23 eV for interstitial O (2−), 2.30 eV for the Mo vacancy (6−), 4.27 eV for the Mo vacancy (5−, spin 1/2), 5.45 eV for O on Mo (6−), 1.86 eV for Sc on Mo (2−, spin 1/2), 3.91 eV for O on Sc (3−), 2.74 eV for the Sc vacancy (2−, spin 1/2), 6.99 eV for O on Mo (5−, spin 1/2), 7.89 eV for O on Mo (4−), 2.88 eV for interstitial O (−, spin 1/2), 5.81 eV for O on Sc (2−, spin 1/2), 9.33 eV for O on Mo (3−, spin 1/2), 11.53 eV for O on Mo (2−), 6.99 eV for O on Sc (−) and 13.62 eV for O on Mo (−, spin 1/2). Sc on Mo (3−) has 6 O at 2.09 Å, where Mo had 6 O at 1.92 Å.", "Sc on O (+), O on Sc (5−), Sc on O (3−), Mo on O (2−) and Mo on O (−) are left out, since each doesn't hold that charge here, and gives electrons to the conduction band or to distant atoms. O on Sc (4−), O on Mo (8−), Sc on O (−) and Sc on O (2−) are left out, since each gave no energy, so a limit may in truth lie deeper in the gap. Whether a defect holds a charge was tested only in PBEsol or r²SCAN, so a state that is left out might be held with the Fermi level between r²SCAN's band edge and HSE06's. The n-type limit lies beyond r²SCAN's own band edge, so such a state could pin the Fermi level sooner. One of the runs for each of O on Sc (5−), O on Mo (3−, spin 1/2) and Mo on O (2−) gave no usable energy, so a cheaper form may have been missed. A hole or an electron in a wide orbital that is made of a band's own states is taken to move with that band's edge from r²SCAN to HSE06. The formation energies above include that change, which is 1.32 eV for O on Sc (3+) and 0.33 eV for Sc on O (4+, spin 1/2).", "A self-trapped electron in the perfect crystal, which isn't counted here, costs nothing with the Fermi level 0.73 eV below the conduction-band bottom, so by this method it pins the Fermi level there first."]}, "run_times": {"this_property": ["Our DFT code, r²SCAN single point (19 atoms, 54 k-points): 12 s on 4 vCPUs (Intel Xeon 6975P-C).", "Our DFT code, HSE06 single point with band energies (19 atoms, 54 k-points, bands at 6 k-points): 1.7 min on 16 vCPUs (AMD EPYC).", "Our DFT code, r²SCAN single point with band energies (19 atoms, 100 k-points, bands at 4 k-points): 14 s on 4 vCPUs (Intel Xeon Platinum 8488C).", "Our DFT code, r²SCAN DFPT Γ-point phonons, permittivity and Born charges with their ground state (19 atoms, 81 k-points, further k-points of its own for the field's response): 41 s on 16 vCPUs (AMD EPYC).", "pydefect, finite-size charge corrections, 131 runs: 2 to 4 s each on 4 vCPUs, summing to 4.5 min.", "Its runs, timed or not, include those on the perfect crystal, and any on an element, but not those behind its hull of competing phases."]}}